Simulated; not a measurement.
{"step": "CH2C(O)O* + O* → CHC(O)O* + OH*", "face": "Rh(111)", "about": "Part of a network of reactions for the thermal atomic layer deposition of Rh on itself. The slab was cut from the crystal at rev-vdW-DF2's lattice (a = 3.811 Å), and is 6.6 Å thick, with its lowest 50% of atoms held. In rev-vdW-DF2's tests of this slab with Cl, CO and an adatom, a finer k-mesh than the energies' moved an energy of adsorption by up to 0.01 eV (0.6%), a wider cell (where the site was the same) by 0.04 eV (2.1%), and more held layers by 0.06 eV (3.0%), where the percentages are of those energies' mean size. The clean slab has no moment in rev-vdW-DF2, but r²SCAN+rVV10 has a magnetic state that is 3 meV an atom lower, which isn't used.", "method": "Plane-wave PAW DFT in our DFT code. rev-vdW-DF2 made the structures and vibrations, from starts that learned potentials proposed, and r²SCAN+rVV10, optB88-vdW and RPBE are single points on those structures. optB88-vdW is close kin to rev-vdW-DF2, so their agreement shows little, and RPBE has no dispersion, so it binds large fragments too weakly. A star marks what is adsorbed. Each fragment is alone in its cell on a clean face, where a film that grows is crowded and rough. Energies are electronic, with no zero-point energy unless they say so. The slab is Rh64, with its lowest 32 atoms held, in a cell of 1.01 nm² by 22.5 Å, with a dipole correction. Its k-mesh is 2×2 shifted for structures and 3×3 shifted for energies, which are extrapolated from a Gaussian smearing of 0.2 eV. Each energy had a search for lower electronic states. rev-vdW-DF2's also tested for a magnet, and the other methods have spin only where it found one. Wavenumbers are with the slab held still, so by the reduced mass the stretch of a bond to one of its atoms is too low, by up to about half where that atom is much the lighter. Reactants and products are each at their lowest found, and apart, from runs that aren't among those timed here. Atoms count as bonded within 1.22 times the sum of their covalent radii plus 0.1 Å, and hollows of different stacking aren't told apart.", "search": "The learned potential PET-MAD began 18 scans and 40 guesses with the bonds half made, and refined the lowest, which it also tried at 24 other places. Another learned potential climbed from 32 copies of the lowest tops. DFT tried 3 of the lowest paths, and a lower one may exist. Moves between sites and conformers are taken to be faster than the step. One calculator jumped between all these structures, which is the likely cause of any warning on its trajectory's energy.", "known_errors": ["Against 15 barriers of small molecules on Ru, Rh, Ir and NiAl, derived from measurements (three are those of functionals that match molecular beams, one of them RPBE), the mean absolute error was 0.41 eV (46% of the mean size) in rev-vdW-DF2, 0.50 (55%) in r²SCAN+rVV10, 0.35 (39%) in optB88-vdW and 0.16 (18%) in RPBE. On average rev-vdW-DF2 put the 7 from the gas 0.56 eV (77%) too low, the 5 splittings on the surface 0.29 eV (31%) too low and the 3 recombinations 0.28 eV (22%) too high. In rev-vdW-DF2, 29 differences between them of over 0.2 eV (0.87 on average) were 58% off, and 86% had the right sign. So rev-vdW-DF2 missed our pass mark (0.2 eV and 25%, with differences under 50% off and 85% right in sign). RPBE met it. Trends between faces are barely tested. No measured case had a halogen, a precursor or a large ligand, or was on Mo or a silicide.", "A random 162 steps were searched again on PET-MAD alone, about three times as hard and from another seed. In rev-vdW-DF2 its top was over 0.1 eV lower (about 14% of a typical barrier) in 24, and that much higher in 11. Only 10 of the lower ones were converged saddles that lead to the products, and those were at most 0.5 eV lower.", "As a test of the program alone, VASP made r²SCAN+rVV10 single points on the same structures for 1099 steps of smaller fragments without spin. Its barriers differed from our DFT code's by a mean 0.004 eV (0.6% of their mean size), and by at most 0.03."], "outcome": "The top is a saddle that was converged on DFT's forces, with a negative curvature along its mode. DFT relaxations from its two sides gave the structures before and after it. Those could stop at 0.05 eV/Å, so either may be a shelf and no true minimum.", "top_above_the_reactants_eV": {"rev-vdW-DF2": 1.69, "r²SCAN+rVV10": 1.83, "optB88-vdW": 1.75, "RPBE": 1.76, "range": "0.14 eV, 8% of their mean size (0.14 eV without RPBE)"}, "reaction_energy_eV": {"rev-vdW-DF2": 0.55, "r²SCAN+rVV10": 0.63, "optB88-vdW": 0.6, "RPBE": 0.41, "range": "0.22 eV, 40% of their mean size (0.08 eV without RPBE)", "signs": "agree"}, "rates": {"about": "By transition-state theory, at kT/h over the highest in free energy of the top and the two sides, with no tunnelling, diffusion or count of equivalent paths. Where two fragments meet, a constant is per site, and is to be multiplied by both coverages. The adsorbate's atoms vibrate harmonically on a rigid slab, with imaginary modes and those under 50 cm⁻¹ raised to that, which understates the entropy of what is loosely bound.", "°C": [200, 300, 400], "forward": {"rev-vdW-DF2_zero_point_change_to_the_top_eV": -0.18, "rev-vdW-DF2_prefactor_over_the_top_at_300_°C_per_s": "6.5e+12", "log10_rate_constant_per_s": {"rev-vdW-DF2": [-3.4, -0.5, 1.6], "r²SCAN+rVV10": [-4.8, -1.6, 0.6], "optB88-vdW": [-4.0, -1.0, 1.1], "RPBE": [-4.0, -1.0, 1.1], "range": [1.4, 1.1, 1.0], "range_without_RPBE": [1.4, 1.1, 1.0]}}, "backward": {"rev-vdW-DF2_zero_point_change_to_the_top_eV": -0.12, "rev-vdW-DF2_prefactor_over_the_top_at_300_°C_per_s": "9.0e+11", "log10_rate_constant_per_s": {"rev-vdW-DF2": [1.1, 3.0, 4.3], "r²SCAN+rVV10": [0.5, 2.5, 3.9], "optB88-vdW": [0.9, 2.9, 4.2], "RPBE": [-1.1, 1.1, 2.7], "range": [2.2, 1.9, 1.6], "range_without_RPBE": [0.6, 0.5, 0.4]}}}, "in_rev-vdW-DF2": {"apart": {"CH2C(O)O*": "C to 1 Rh; O to 1 Rh (×2)", "O*": "O to 3 Rh", "CHC(O)O*": "C to 2 Rh; O to 1 Rh", "OH*": "O to 3 Rh"}, "along_the_path": {"before": {"eV_against_the_top_on_the_structures_mesh": -1.71, "parting_C1–H3_Å": 1.09, "forming_H3–O7_Å": 2.57, "bonded": "C to 1 Rh; O to 1 Rh (×2); O to 3 Rh"}, "top": {"eV_against_the_top_on_the_structures_mesh": 0.0, "parting_C1–H3_Å": 1.5, "forming_H3–O7_Å": 1.15, "bonded": "C to 1 Rh; O to 1 Rh (×2); O to 2 Rh"}, "after": {"eV_against_the_top_on_the_structures_mesh": -1.24, "parting_C1–H3_Å": 4.54, "forming_H3–O7_Å": 0.98, "bonded": "C to 2 Rh; O to 1 Rh; O to 3 Rh"}}, "at_the_top": {"bonds_to_the_slab_Å": {"C1–Rh(s)": [1.99], "O5–Rh(s)": [2.06], "O6–Rh(s)": [2.08], "O7–Rh(s)": [2.05, 2.06]}, "own_bonds_Å": {"C1–H2": 1.1, "C1–C4": 1.46, "C4–O5": 1.3, "C4–O6": 1.31, "H3–O7": 1.15}, "bader_charge_e": -1.26, "bader_charges_e": {"C1": -0.27, "H2": 0.08, "H3": 0.44, "C4": 1.39, "O5": -1.03, "O6": -1.01, "O7": -0.85}, "work_function_eV": {"clean": 5.43, "with_it": 5.63}, "d_band_centre_of_the_bonded_atoms_when_clean_eV": -1.77, "largest_move_of_a_slab_atom_Å": 0.09, "wavenumbers_cm-1": "1200i 108 127 175 272 309 313 367 454 492 517 581 669 727 897 991 1135 1188 1249 1259 3008", "structure_Å": "C1 0.00 0.00 2.04; H2 -0.12 -0.89 2.67; H3 -1.29 0.77 2.01; C4 1.25 0.76 2.11; O5 1.23 2.06 2.09; O6 2.37 0.10 2.13; O7 -2.25 1.25 1.60; Rh(s) -0.04 -0.10 0.05; Rh(s) 1.30 2.34 0.04; Rh(s) 2.68 -0.07 0.08; Rh(s) -2.73 -0.04 0.07; Rh(s) -1.43 2.29 0.03"}}, "run_times": ["a search for a fragment's poses with the learned potential PET-MAD (70 atoms): 183 s on 16 vCPUs (AMD EPYC).", "a search for a step's saddles with the learned potential PET-MAD (71 atoms): 1,011 s on 16 vCPUs (AMD EPYC).", "rev-vdW-DF2 search for a saddle and its ends in our DFT code, with the learned potential PET-MAD choosing the steps (71 atoms): 574 s on 16 vCPUs (AMD EPYC).", "rev-vdW-DF2 relaxation of a slab in our DFT code (64 atoms): 27 s on 16 vCPUs (AMD EPYC).", "rev-vdW-DF2 single point on a slab in our DFT code, with a search for lower electronic states, 3 runs (64 to 71 atoms): 21 to 254 s each on 16 vCPUs (AMD EPYC).", "r²SCAN+rVV10 single point on a slab in our DFT code, with a search for lower electronic states, 2 runs (64 to 71 atoms): 103 to 144 s each on 16 vCPUs (AMD EPYC).", "optB88-vdW single point on a slab in our DFT code, with a search for lower electronic states, 2 runs (64 to 71 atoms): 43 to 56 s each on 16 vCPUs (AMD EPYC).", "RPBE single point on a slab in our DFT code, with a search for lower electronic states, 2 runs (64 to 71 atoms): 26 to 45 s each on 16 vCPUs (AMD EPYC).", "searches for saddles and their ends with a learned potential, and not DFT (71 atoms): 14 s on one shared H100.", "rev-vdW-DF2 force constants of an adsorbate by finite differences in our DFT code, 2 runs (71 atoms): 201 to 358 s each on 16 vCPUs (AMD EPYC)."]}